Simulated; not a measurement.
{"formula": "CoV2O6", "space_group": "P2_1/c", "property": "magnetic ground state among collinear orders", "method": {"name": "r²SCAN+U (U = 2.3 eV on Co and 1 eV on V)", "program": "dft", "known_error": "On oxides and halides with a U in our tests, it told rightly whether a magnet has a net moment or is an antiferromagnet in 158 of 184, missed measured ordered moments by 0.3 μB on average, and gave an order to 10 of 11 that really have none. Its competing phases and elements may have used any of our builds. Put on one zero, their energies agreed within 0.13 meV per atom in nine of ten, but about one magnetic run in fifty ended in another state."}, "notes": ["The moments are spins alone, and a site's is that within a sphere whose radius is about 0.4 of its atom's shortest bond.", "In our tests on oxides, the gap in r²SCAN with a U missed measured ones by 0.5 eV on average, and was about as often too wide as too narrow."], "caution": "Some of these results are doubtful; see the notes after them.", "values": {"magnetic_order": "antiferromagnetic", "kind_of_order_is_decided_in_this_method": true, "net_moment_μB_per_formula_unit": 0.0, "site_moments_μB": {"Co": [2.56, -2.56]}, "list_of_orders": [{"order": "the ground state's order (spins opposed in none of the Co–Co pairs at 4.62 Å, all at 4.64 Å and all at 5.40 Å)", "energy_meV_per_magnetic_atom": -1.1}, {"order": "spins opposed in none of the Co–Co pairs at 4.62 Å, all at 4.64 Å and half at 5.40 Å", "energy_meV_per_magnetic_atom": -0.9}, {"order": "spins opposed in none of the Co–Co pairs at 4.62 Å, all at 4.64 Å and none at 5.40 Å", "energy_meV_per_magnetic_atom": -0.6}, {"order": "parallel spins", "energy_meV_per_magnetic_atom": 0}, {"order": "spins opposed in all of the Co–Co pairs at 4.62 Å, all at 4.64 Å and half at 5.40 Å", "energy_meV_per_magnetic_atom": 0.3}]}, "measured": ["Measured on CoV2O6 (P-1): saturation moment per atom 0.3222 μB (powder, in a saturating field, 2 K, magnetisation isotherm).", "Measured on CoV2O6 (P-1): saturation moment per atom 0.3556 μB (single crystal, in a saturating field, magnetisation)."], "structure": {"cell": {"a": 4.639, "b": 4.624, "c": 9.756, "beta": 117.61}, "sites": [["Co", "2a", 0, 0, 0], ["V", "4e", 0.3319, 0.0746, 0.3307], ["O", "4e", 0.0093, 0.7135, 0.3172], ["O", "4e", 0.3203, 0.1959, 0.496], ["O", "4e", 0.3776, 0.7037, 0.6784]], "relaxed_in": "r²SCAN+U (U = 2.3 eV on Co and 1 eV on V)", "starting_structure": "a guess, made by putting other elements into another crystal's structure, and relaxing or resizing it with learned potentials"}, "ground_state": {"method": "r²SCAN+U", "program": "dft", "energy_above_hull_meV_per_atom": 32}, "notes_on_the_results": {"notes": ["By their coarse meshes of k-points, the list's energies can be several meV off.", "The crystal lies 32 meV per atom above another structure of this formula, one from the Materials Project in space group C2/m.", "Another structure of this formula, a measured one (COD 2002873) in space group P-1, lies 29 meV per atom below the crystal.", "Spins are parallel out to 4.62 Å, and opposed in all of the Co–Co pairs at 4.64 Å and in all at 5.40 Å. The spins form alternating (1 0 −2) layers, 4.1 Å apart.", "This is the lowest state found from nine collinear starts. The list's distances and energies, per Co, are from rougher runs with fewer k-points, on the structure relaxed from parallel spins. With the full k-points, and relaxed only where that promised a gain, this state lies 1.0 meV per Co below parallel spins. Relaxing this order promised next to no gain, so its structure is the one to which the parallel start relaxed. The list leaves out further states, from +0.5 up.", "The electrons with a U may settle in several states, and this is the lowest that a search found in this cell."]}}